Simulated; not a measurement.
{"formula": "Ba3GaO", "space_group": "Pnma", "property": "surface energy and work function", "of": {"face": "(1 0 0)", "termination": "Ba, with BaGaO at 1.81 Å beneath it as cut"}, "method": {"name": "r²SCAN+rVV10 on a slab", "program": "dft", "known_error": "In our r²SCAN tests, work functions were 0.2 eV too low on average and up to 0.7 (37 faces of 16 crystals), and five elements' mean surface energies within 21% of measurement; compounds' are untested."}, "notes": ["The surface stress is rough: in our test on one face of a metal, it went from 0.8 to 1.9 N/m with the mesh and the thickness.", "The slab is bare and stoichiometric. A learned potential (PET-OMat) chose its cut and starting positions, from which r²SCAN+rVV10 relaxed it. A reconstruction may have been missed, and no other thickness was tried."], "values": {"surface_energy_J_per_m2": 0.54, "work_function_eV": 2.14, "tensile_surface_stress_averaged_over_directions_N_per_m": 0.5, "outer_atoms_move_out_from_slab_middle_A": {"Ba": -0.41}}, "structure": {"cell": {"a": 7.641, "b": 10.701, "c": 7.594}, "sites": [["Ba", "4c", 0.005, 0.25, 0.072], ["Ba", "8d", 0.2369, 0.0361, 0.7352], ["Ga", "4c", 0.4851, 0.25, 0.9916], ["O", "4a", 0, 0, 0]], "relaxed_in": "r²SCAN+rVV10", "starting_structure": "a guess, made by putting other elements into another crystal's structure, and relaxing or resizing it with learned potentials", "slab": {"atoms": 40, "thickness_A": 15.3, "surface_cell": {"a": 7.59, "b": 10.7, "gamma": 90.0}}}, "ground_state": {"method": "r²SCAN+rVV10", "program": "dft", "energy_above_hull_meV_per_atom": 0, "magnetic_order": "none"}, "notes_on_the_results": {"notes": ["The cut breaks 7.4 Ba–Ga (3.55 to 3.72 Å) and 4.9 Ba–O (2.72 Å) bonds per nm², besides 7.4 Ba–Ga (4.02 to 4.26 Å) contacts, for the two new faces together."]}, "run_times": {"this_property": ["The learned potential PET-OMat, first guess at the structure, which DFT may not use (20 atoms): 13 s on 4 vCPUs (AMD EPYC).", "The learned potential PET-OMat, screening and relaxations of candidate slabs, 3 runs (at most 112 atoms): from 55 s (1 face) to 4.2 min (12 faces) on 16 vCPUs, summing to 7.1 min.", "r²SCAN+rVV10 relaxation in a fixed cell, 4 runs (cell with vacuum, 5 steps): from 41 s (20 atoms, 25 k-points) to 2.1 min (40 atoms, 15 k-points) on 16 vCPUs (AMD EPYC), summing to 5.5 min.", "r²SCAN+rVV10 single point, 8 runs: from 32 s (20 atoms, 432 k-points) to 2.0 min (40 atoms, 32 k-points, cell with vacuum) on 16 vCPUs (AMD EPYC), summing to 8.9 min.", "Together these used 5.8 vCPU-hours.", "These runs were for 4 cuts of its faces together."]}}